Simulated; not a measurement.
{"title": "The resistivity that dilute Mg adds to IrAl", "method": "Plane-wave PAW DFT in our DFT code, at 570 eV with a Fermi–Dirac smearing of 0.1 eV. In a small cell of 64 sites, r²SCAN relaxed each defect from one or more shaken starts with no symmetry, and the lowest end was searched for lower electronic and magnetic states in each functional but LAK, which is run without spin, and only where r²SCAN finds no moment. A moment that gains under 0.01 eV is dropped. That form, and up to two within 0.2 eV of it, were then relaxed with their symmetry held in a large cell of 216 sites at the crystal's own lattice, which chose between them. The resistivity is that of a lone defect in the infinite metal, to all orders in the large cell's self-consistent potential (on 4×4×4 k-points), and is averaged over its equivalent sites and orientations. One at.% is one defect for each 100 of the crystal's atoms. PBEsol, RPBE and LAK take the same structure, scaled to their own volume of the crystal. It's the cold, dilute limit, with no phonons, clusters or Kondo effect, and with no spin–orbit coupling unless that is named.", "our tests": "In our r²SCAN tests on about ten symmetric defects in six good metals, a denser mesh or a smearing of 0.04 eV changed the resistivity by at most 2%, and a cell of half the size by at most 4% (or 5% for one very weak scatterer). On 28 impurities' places, about twice as many fresh starts of the same kinds found nothing lower by more than about 0.01 eV, but other kinds of start often did. The functionals' spread is no bound on the error. Where H, B, C, N, O, F, P, S, Cl or Ar stands for a host atom, it was also searched from farther off that site. That found a lower form or pair at about one site in five, as their records say. Other guests had that search only in a few roomy hosts. About 600 of the searched sites also had a wider search in VASP, which led to a still lower form or pair at about 4% of them, so some of the rest probably have one too.", "lab check": "This method passed its lab check on elemental metals. The main method differed from the measured residual resistivities of 67 solutes and vacancies, in 12 elemental metals, by 30% on average, where our limit for passing is 35%. The 6 vacancies were off by a factor of 1.6 on average (5 too high), and the 12 solutes in cobalt by a factor of 1.6 on average (11 too low). The worst was a magnetic solute, too low by a factor of 4.9 in r²SCAN, but within a quarter in three other functionals. The main method differed from 6 less certain values, among them Ru's only two, by a factor of 2.3 on average. We found no measurement for Rh, Ir or a compound.", "host": {"formula": "IrAl", "structure": "CsCl type", "space group": "Pm-3m (221)", "a, b and c in r²SCAN, Å": [2.994, 2.994, 2.994]}, "defects": [{"defect": "Mg on the Ir site", "the added resistivity in the dilute limit, in µΩ·cm per at.%, as a mean over directions": {"r²SCAN": 4.99, "PBEsol": 4.81, "RPBE": 4.83, "LAK": 5.35}, "the methods' range, as % of their mean": 11, "that resistivity from the small cell, in r²SCAN": {"relaxed": 4.84, "with the host's atoms left on their sites": 4.82, "relaxed, with spin–orbit coupling": 10.5}, "the relaxed defect, in r²SCAN": {"nearest atoms' distances from it, Å (and those of their sites in the perfect crystal)": ["8 Al at 2.64 (2.59)", "6 Ir at 2.97 (2.99)"], "largest move of a host atom, Å": 0.05, "swelling of the crystal at a fixed number of sites, Å³, from the stress": 3.9, "Bader charge, e": 1.6, "host atoms' median Bader charges, e": {"Ir": -2.32, "Al": 2.33}}, "search": {"starts": 1}, "doubts": ["Some of these results are doubtful; see the notes after them."], "notes_on_the_results": {"doubts": ["Spin–orbit coupling, which these values lack, raises the small cell's by 117%."]}}, {"defect": "Mg on the Al site", "the added resistivity in the dilute limit, in µΩ·cm per at.%, as a mean over directions": {"r²SCAN": 0.802, "PBEsol": 0.717, "RPBE": 0.689, "LAK": 0.925}, "the methods' range, as % of their mean": 30, "that resistivity from the small cell, in r²SCAN": {"relaxed": 1.03, "with the host's atoms left on their sites": 1.31, "relaxed, with spin–orbit coupling": 1.19}, "the relaxed defect, in r²SCAN": {"nearest atoms' distances from it, Å (and those of their sites in the perfect crystal)": ["8 Ir at 2.64 (2.59)", "6 Al at 2.97 (2.99)"], "largest move of a host atom, Å": 0.04, "swelling of the crystal at a fixed number of sites, Å³, from the stress": 1.2, "Bader charge, e": 1.64, "host atoms' median Bader charges, e": {"Ir": -2.33, "Al": 2.33}}, "search": {"starts": 1}, "doubts": ["Some of these results are doubtful; see the notes after them."], "notes_on_the_results": {"doubts": ["The small cell's value is 28% higher, so the large one's may not have converged.", "Spin–orbit coupling, which these values lack, raises the small cell's by 16%."]}}], "where it sits": {"about": "Each place's energy over the lowest one's, in eV, with any host atom that it replaces returned to the crystal. Vibrations are left out, and this doesn't say how much dissolves. The energies depend on the host's chemical potentials, and are given at the two outer bounds, where one of its own point defects costs nothing. A compound that forms a second phase first can stop an eV or more short of either. A functional is left out if those defects lack it, or if in it they would form by themselves. A place that is lowest at both bounds is lowest at any composition, and otherwise these don't settle it.", "at the bound that is rich in Ir": {"on the Ir site": {"PBEsol": 2.57}, "on the Al site": {"PBEsol": 0.0}}, "at the bound that is rich in Al": {"on the Ir site": {"PBEsol": 2.24}, "on the Al site": {"PBEsol": 0.0}}, "halfway between those": {"on the Ir site": {"PBEsol": 2.4}, "on the Al site": {"PBEsol": 0.0}}}, "series": ["The resistivity of Mg in place of an atom in conductors for wiring", "The resistivity of foreign atoms on the Ir site of IrAl", "The resistivity of foreign atoms on the Al site of IrAl"], "structures, in r²SCAN": {"crystal": {"primitive vectors, Å": [[2.9939, 0.0, 0.0], [0.0, 2.9939, 0.0], [0.0, 0.0, 2.9939]], "atoms, Å": ["Ir 0 0 0", "Al 1.497 1.497 1.497"], "supercell, in primitive vectors": [[3, 3, 3], [-3, 3, -3], [-3, -3, 3]]}, "Mg on the Ir site": {"place in the crystal, Å": [0.0, 0.0, 0.0], "nearest atoms, from there": ["Mg 0 0 0", "Al 1.525 -1.525 -1.525", "Al -1.525 1.525 1.525", "Al 1.525 1.525 1.525", "Al 1.525 1.525 -1.525", "Al 1.525 -1.525 1.525", "Al -1.525 -1.525 -1.525", "Al -1.525 -1.525 1.525", "Al -1.525 1.525 -1.525", "Ir 2.97 0 0", "Ir -2.97 0 0", "Ir 0 0 2.97", "Ir 0 0 -2.97", "Ir 0 2.97 0", "Ir 0 -2.97 0", "Ir 0 3.004 -3.004", "Ir 0 -3.004 3.004", "Ir 0 -3.004 -3.004", "Ir 3.004 3.004 0", "Ir 3.004 -3.004 0", "Ir 3.004 0 3.004", "Ir 3.004 0 -3.004", "Ir -3.004 0 3.004", "Ir -3.004 3.004 0", "Ir 0 3.004 3.004", "Ir -3.004 -3.004 0", "Ir -3.004 0 -3.004"]}, "Mg on the Al site": {"place in the crystal, Å": [1.497, 1.497, 1.497], "nearest atoms, from there": ["Mg 0 0 0", "Ir 1.523 -1.523 -1.523", "Ir 1.523 1.523 -1.523", "Ir 1.523 -1.523 1.523", "Ir -1.523 -1.523 -1.523", "Ir -1.523 -1.523 1.523", "Ir -1.523 1.523 -1.523", "Ir -1.523 1.523 1.523", "Ir 1.523 1.523 1.523", "Al 2.975 0 0", "Al -2.975 0 0", "Al 0 0 2.975", "Al 0 0 -2.975", "Al 0 2.975 0", "Al 0 -2.975 0", "Al 0 2.994 -2.994", "Al 0 -2.994 2.994", "Al 0 -2.994 -2.994", "Al 2.994 2.994 0", "Al 2.994 -2.994 0", "Al 2.994 0 2.994", "Al 2.994 0 -2.994", "Al -2.994 0 2.994", "Al -2.994 2.994 0", "Al 0 2.994 2.994", "Al -2.994 -2.994 0", "Al -2.994 0 -2.994"]}}, "run_times": ["r²SCAN relaxation of the perfect crystal in our DFT code (2 atoms): 7 s on 8 vCPUs (AMD EPYC).", "r²SCAN relaxations from several starts, without symmetry, in our DFT code, 2 runs (64 atoms): 580 to 632 s each on 16 vCPUs (Intel Xeon).", "r²SCAN search for lower electronic states in our DFT code, 2 runs (64 atoms): 294 to 369 s each on 16 vCPUs (AMD EPYC 9755, Intel Xeon 6975P-C).", "PBEsol stresses of the perfect crystal, for its volume, in our DFT code (2 atoms): 11 s on 8 vCPUs (AMD EPYC).", "PBEsol search for lower electronic states in our DFT code, 2 runs (64 atoms): 44 to 208 s each on 16 vCPUs (AMD EPYC 9R45, Intel Xeon).", "RPBE stresses of the perfect crystal, for its volume, in our DFT code (2 atoms): 11 s on 8 vCPUs (AMD EPYC).", "RPBE search for lower electronic states in our DFT code, 2 runs (64 atoms): 96 to 161 s each on 16 vCPUs (AMD EPYC 9755, Intel Xeon).", "r²SCAN relaxation in our DFT code, 2 runs (216 atoms): 130 to 190 s each on 16 vCPUs (Intel Xeon, Intel Xeon 6975P-C).", "r²SCAN residual resistivity in our DFT code, 6 runs (64 to 216 atoms): 26 to 507 s each on 16 vCPUs (AMD EPYC, Intel Xeon, Intel Xeon 6975P-C).", "PBEsol residual resistivity in our DFT code, 2 runs (216 atoms): 437 to 443 s each on 16 vCPUs (AMD EPYC 9755, Intel Xeon 6975P-C).", "RPBE residual resistivity in our DFT code, 2 runs (216 atoms): 369 to 439 s each on 16 vCPUs (Intel Xeon).", "LAK stresses of the perfect crystal, for its volume, in our DFT code (2 atoms): 12 s on 8 vCPUs (AMD EPYC).", "LAK residual resistivity in our DFT code, 2 runs (216 atoms): 304 to 666 s each on 16 vCPUs (AMD EPYC, Intel Xeon).", "r²SCAN+SOC residual resistivity in our DFT code, 2 runs (64 atoms): 290 to 351 s each on 16 vCPUs (Intel Xeon 6975P-C).", "r²SCAN single point on the perfect supercell in our DFT code, 2 runs (64 to 216 atoms): 9 to 33 s each on 16 vCPUs (AMD EPYC).", "PBEsol single point on the perfect supercell in our DFT code (216 atoms): 27 s on 16 vCPUs (AMD EPYC).", "RPBE single point on the perfect supercell in our DFT code (216 atoms): 29 s on 16 vCPUs (AMD EPYC).", "r²SCAN stresses of the perfect crystal, for its volume, in our DFT code (2 atoms): 9 s on 8 vCPUs (AMD EPYC)."]}